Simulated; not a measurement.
{"material": "amorphous SiO₂/largely crystalline HfO₂ with an oxide layer of 75% Ta and 25% B", "family": "dipole layers between amorphous silica and largely crystalline hafnia", "design": {"dopant": "Ta", "codopant": "B", "share": 25}, "added_cations_1e14_per_cm2": {"B": 1.81, "Ta": 5.44}, "method": "Learned potentials made this structure. NEP89 quenched the two films, and PET-MAD relaxed them, and then, with every mass set to 25 u, melted the middle of the stack at 5000 K, held it at 3200 K for 4.5 ps, cooled it to 1400 K in 9 ps and then to 100 K, and relaxed it. r²SCAN at 500 eV (PAW, Γ point, dipole correction) then relaxed it for up to 12 steps, towards 0.12 eV/Å. Atoms tagged 0 stayed where the potentials put them, and those tagged 2 moved as one body. The undoped stacks' and crystalline oxides' values were calculated beforehand in the DFT code, with the same PAW files. A threshold shift is the vacuum step of a blank, which is the same stack with a layer of HfO₂, less this stack's.", "check_against_measurements": "This method missed its check: for six elements, differences between mean shifts were 0.32 V off, where 0.25 was allowed and predicting no change gives 0.44. That supports a large change's direction, and not its size. The other quantities are unchecked.", "limits": "There is no silicon channel, gate metal or fixed charge, and the layer was put at the interface by hand. The potentials have no explicit long-range electrostatics. PET-MAD's energies favour large dipoles more than r²SCAN's do, so it probably exaggerates differences between layers. The slab's free faces can set its gap. The melt's height is fixed by an assumed volume for each oxide, which the added thickness mostly repeats.", "note": "This is one small glass. Its step scatters from glass to glass by 0.6 to 1.2 V, depending on the layer, so only the mean of many is a prediction. A state's shares are as the DFT code divides it among the atoms, and another division would give other shares.", "zero_of_the_shifts": "The blank only adds HfO₂ to HfO₂, which should shift nothing, yet its vacuum step lies 0.26 ± 0.05 V from that of the stack with no layer, for an unknown cause. So the zero of these shifts is unsure by about that much, and those from the blank were mostly more negative than the measured ones. This layer's mean shift is negative from the blank and positive from the stack with no layer, so the calculation doesn't show which way it moves a threshold.", "threshold_shift_of_all_cells_V": {"mean": -0.189, "standard_error": 0.071, "cells": 127, "mean_from_the_stack_with_no_layer": 0.075}, "r2SCAN": {"vacuum_step_hafnia_less_silica_eV": -1.945, "slab_gap_eV": 3.714, "highest_filled_state_shares": {"Si": 0.0, "O": 0.94, "Hf": 0.03, "Ta": 0.01, "B": 0.02}, "lowest_empty_state_shares": {"Si": 0.0, "O": 0.34, "Hf": 0.05, "Ta": 0.61, "B": 0.0}, "threshold_shift_V": -0.147, "largest_force_left_eV_per_angstrom": 0.092, "dopants": {"B": {"effective_coordination_number": 2.94, "oxygen_bond_angstrom": 1.369, "share_of_its_oxygens_on_Si": 0.33, "share_of_its_oxygens_on_Hf": 0.67}, "Ta": {"effective_coordination_number": 5.17, "oxygen_bond_angstrom": 1.955, "share_of_its_oxygens_on_Si": 0.11, "share_of_its_oxygens_on_Hf": 0.71}}, "Si_O_Si_bridges": 45, "oxygens_on_one_Si": 6, "O_O_bonds": 0}, "structure_from_the_learned_potentials": {"cell_angstrom": [10.5, 10.5, 30.0], "elements": "Si O Si Si Si O O O O Si O O Si O O O O O Si O O Si O O Si Si O Si O Si O O O O Si O O Si O Si O O O Si Si O Si Si Si O Si O O O Si O O O O O O O O Si O O O O O Si O O O Hf Hf Hf Hf Hf Hf O Hf O Hf O O O O O Hf Hf O O O O Hf O O O Hf O O O O O Hf O O O O Hf Hf Hf Hf O O O O O O O O Hf O Hf O O O Hf O O O O Hf O O O O Hf O Hf O O Hf O O O O O O Ta B Ta O O O O O O O B Ta Ta O O O O Ta O O Ta", "tags": "11110110001110111110001100100110001001000111100100111100011001000011011112122121111121212221122221111212121121221211221111211221112211222222122211111111111111111111111111", "positions_angstrom": [[9.991, 7.877, 12.246], [7.394, 0.338, 11.954], [6.369, 9.631, 11.487], [2.33, 7.358, 9.768], [8.864, 7.868, 6.61], [9.657, 2.031, 11.952], [1.607, 6.098, 10.51], [5.533, 2.681, 6.947], [7.373, 4.471, 6.308], [2.384, 2.802, 9.163], [2.608, 0.053, 12.796], [9.32, 4.122, 10.467], [3.511, 3.904, 13.148], [10.433, 10.126, 8.838], [5.064, 10.286, 10.766], [8.527, 1.312, 9.884], [9.493, 7.796, 10.661], [3.099, 1.527, 9.906], [8.138, 7.588, 9.744], [9.747, 3.645, 5.659], [7.304, 3.575, 8.752], [9.928, 2.061, 6.039], [3.178, 8.134, 13.388], [0.611, 9.054, 12.421], [4.35, 5.27, 9.067], [6.373, 3.944, 7.458], [2.605, 8.548, 10.844], [0.784, 9.171, 7.826], [3.167, 4.187, 8.948], [1.387, 5.568, 12.032], [0.648, 4.159, 12.244], [6.188, 0.344, 5.929], [8.029, 0.079, 7.774], [1.421, 7.861, 8.512], [10.442, 3.224, 11.165], [2.064, 2.247, 7.7], [4.922, 0.519, 8.281], [5.759, 3.509, 11.182], [10.311, 8.581, 6.689], [8.949, 4.845, 6.44], [3.718, 6.763, 9.147], [0.394, 6.599, 12.727], [2.87, 5.303, 12.669], [8.451, 4.646, 9.264], [4.61, 0.976, 9.793], [1.906, 10.106, 7.143], [2.13, 1.106, 6.566], [8.152, 1.674, 11.412], [5.07, 1.144, 6.781], [5.334, 5.141, 7.799], [2.228, 1.353, 13.64], [5.768, 8.927, 12.817], [5.417, 2.298, 10.188], [7.752, 6.007, 9.801], [7.746, 10.481, 6.168], [3.649, 1.097, 5.983], [9.071, 6.394, 5.935], [5.262, 4.859, 10.39], [5.002, 3.666, 12.614], [9.815, 1.931, 7.668], [0.899, 1.515, 5.568], [2.654, 2.606, 12.708], [9.45, 4.824, 7.997], [9.256, 0.728, 8.607], [8.181, 7.773, 8.095], [7.981, 8.925, 5.729], [0.173, 8.767, 18.591], [7.255, 3.031, 11.637], [8.751, 1.072, 5.451], [2.245, 9.019, 12.382], [7.039, 8.579, 10.43], [1.014, 2.891, 10.012], [1.957, 5.668, 20.692], [7.1, 9.091, 24.12], [7.143, 5.037, 20.471], [8.85, 6.506, 23.021], [5.348, 1.255, 23.018], [1.793, 2.158, 18.439], [5.348, 6.504, 23.022], [1.752, 10.497, 16.586], [9.149, 2.204, 19.22], [4.564, 9.651, 15.545], [4.34, 4.915, 16.75], [4.1, 8.672, 18.481], [1.847, 10.386, 24.489], [10.08, 6.102, 18.717], [0.103, 5.098, 22.541], [2.797, 0.361, 18.776], [0.1, 9.093, 24.12], [1.848, 6.505, 23.025], [0.096, 10.347, 22.536], [0.864, 2.648, 16.719], [8.812, 8.26, 16.984], [3.597, 10.342, 22.534], [0.1, 3.841, 24.122], [7.1, 2.368, 22.73], [1.847, 2.691, 24.546], [8.814, 2.691, 17.308], [0.022, 5.115, 20.3], [8.872, 0.991, 20.908], [8.69, 3.836, 20.276], [8.85, 7.942, 24.548], [4.871, 0.849, 17.687], [5.348, 10.383, 24.491], [7.131, 10.232, 20.417], [0.1, 7.624, 22.73], [8.574, 2.745, 14.81], [5.286, 8.855, 20.773], [8.847, 10.384, 24.495], [3.781, 4.852, 20.35], [8.85, 1.256, 23.02], [3.6, 9.091, 24.119], [8.853, 7.636, 18.917], [1.849, 7.945, 24.549], [5.628, 3.703, 20.421], [2.417, 5.745, 16.773], [7.101, 10.341, 22.535], [3.598, 7.617, 22.733], [5.247, 0.958, 20.677], [5.323, 6.289, 20.9], [5.866, 4.693, 15.555], [3.41, 9.99, 20.517], [0.099, 2.375, 22.727], [8.56, 7.352, 15.175], [8.604, 5.514, 15.8], [7.1, 7.618, 22.731], [8.846, 5.133, 24.492], [7.585, 3.913, 16.121], [8.885, 9.043, 20.425], [7.188, 1.348, 19.094], [5.349, 2.691, 24.545], [3.595, 5.09, 22.539], [0.275, 10.009, 20.401], [1.854, 0.932, 20.959], [7.097, 5.092, 22.536], [3.598, 2.368, 22.731], [5.347, 5.132, 24.494], [3.598, 3.84, 24.122], [8.851, 2.692, 24.548], [1.846, 1.257, 23.017], [0.715, 1.498, 14.191], [5.349, 7.942, 24.545], [7.099, 3.839, 24.12], [1.849, 5.134, 24.501], [0.142, 0.896, 18.865], [6.88, 8.839, 18.869], [4.083, 6.892, 15.716], [1.872, 8.828, 20.7], [7.051, 6.382, 18.933], [5.402, 2.169, 18.948], [3.319, 2.744, 15.565], [3.482, 9.953, 17.139], [8.735, 7.931, 13.23], [3.46, 3.902, 14.797], [0.07, 7.98, 15.266], [3.44, 2.994, 16.89], [9.687, 0.117, 16.15], [6.543, 7.606, 15.012], [2.312, 8.205, 16.662], [2.815, 6.948, 16.374], [4.908, 8.249, 14.389], [5.479, 7.61, 19.328], [3.189, 1.525, 14.989], [8.821, 6.325, 20.937], [0.538, 3.341, 19.468], [6.098, 3.514, 17.805], [10.028, 1.88, 15.661], [3.468, 3.075, 19.379], [4.427, 5.882, 18.635], [0.297, 9.091, 16.698]]}, "structure_after_r2SCAN": {"cell_angstrom": [10.5, 10.5, 30.0], "elements": "Si O Si Si Si O O O O Si O O Si O O O O O Si O O Si O O Si Si O Si O Si O O O O Si O O Si O Si O O O Si Si O Si Si Si O Si O O O Si O O O O O O O O Si O O O O O Si O O O Hf Hf Hf Hf Hf Hf O Hf O Hf O O O O O Hf Hf O O O O Hf O O O Hf O O O O O Hf O O O O Hf Hf Hf Hf O O O O O O O O Hf O Hf O O O Hf O O O O Hf O O O O Hf O Hf O O Hf O O O O O O Ta B Ta O O O O O O O B Ta Ta O O O O Ta O O Ta", "tags": "11110110001110111110001100100110001001000111100100111100011001000011011112122121111121212221122221111212121121221211221111211221112211222222122211111111111111111111111111", "positions_angstrom": [[10.011, 7.918, 12.206], [7.397, 0.343, 11.95], [6.38, 9.64, 11.462], [2.324, 7.339, 9.752], [8.864, 7.868, 6.61], [9.659, 2.034, 11.936], [1.565, 6.083, 10.458], [5.533, 2.681, 6.947], [7.373, 4.471, 6.308], [2.384, 2.802, 9.163], [2.642, 0.089, 12.676], [9.315, 4.127, 10.464], [3.512, 3.943, 13.073], [10.433, 10.126, 8.838], [5.072, 10.299, 10.759], [8.522, 1.311, 9.878], [9.508, 7.817, 10.631], [3.094, 1.522, 9.904], [8.145, 7.592, 9.734], [9.747, 3.645, 5.659], [7.304, 3.575, 8.752], [9.928, 2.061, 6.039], [3.176, 8.195, 13.408], [0.628, 9.094, 12.38], [4.35, 5.27, 9.067], [6.373, 3.944, 7.458], [2.624, 8.506, 10.841], [0.784, 9.171, 7.826], [3.167, 4.187, 8.948], [1.369, 5.585, 11.99], [0.62, 4.189, 12.248], [6.188, 0.344, 5.929], [8.029, 0.079, 7.774], [1.421, 7.861, 8.512], [10.439, 3.237, 11.163], [2.064, 2.247, 7.7], [4.922, 0.519, 8.281], [5.767, 3.519, 11.163], [10.311, 8.581, 6.689], [8.949, 4.845, 6.44], [3.718, 6.763, 9.147], [0.409, 6.639, 12.689], [2.871, 5.338, 12.589], [8.449, 4.65, 9.259], [4.608, 0.986, 9.787], [1.906, 10.106, 7.143], [2.13, 1.106, 6.566], [8.154, 1.678, 11.403], [5.07, 1.144, 6.781], [5.334, 5.141, 7.799], [2.249, 1.383, 13.517], [5.791, 8.906, 12.776], [5.41, 2.314, 10.171], [7.757, 6.013, 9.808], [7.746, 10.481, 6.168], [3.649, 1.097, 5.983], [9.071, 6.394, 5.935], [5.267, 4.872, 10.385], [5.015, 3.686, 12.595], [9.815, 1.931, 7.668], [0.899, 1.515, 5.568], [2.662, 2.654, 12.602], [9.45, 4.824, 7.997], [9.256, 0.728, 8.607], [8.181, 7.773, 8.095], [7.981, 8.925, 5.729], [0.266, 8.803, 18.512], [7.256, 3.033, 11.62], [8.751, 1.072, 5.451], [2.263, 9.038, 12.351], [7.051, 8.592, 10.41], [1.02, 2.908, 10.02], [2.076, 5.673, 20.592], [7.231, 9.088, 24.011], [7.262, 5.055, 20.363], [8.981, 6.504, 22.912], [5.479, 1.252, 22.909], [1.891, 2.19, 18.265], [5.479, 6.502, 22.913], [1.834, 10.522, 16.48], [9.261, 2.225, 19.078], [4.629, 9.703, 15.46], [4.389, 4.918, 16.659], [4.222, 8.702, 18.395], [1.978, 10.383, 24.38], [10.217, 6.139, 18.612], [0.234, 5.096, 22.432], [2.877, 0.386, 18.674], [0.23, 9.091, 24.012], [1.979, 6.502, 22.916], [0.227, 10.345, 22.427], [0.9, 2.66, 16.562], [8.9, 8.264, 16.92], [3.728, 10.34, 22.425], [0.23, 3.839, 24.013], [7.231, 2.365, 22.621], [1.978, 2.689, 24.437], [8.856, 2.7, 17.171], [0.148, 5.123, 20.168], [9.0, 1.026, 20.784], [8.804, 3.867, 20.115], [8.981, 7.94, 24.439], [4.947, 0.88, 17.591], [5.479, 10.381, 24.382], [7.265, 10.254, 20.312], [0.231, 7.621, 22.621], [8.583, 2.739, 14.674], [5.404, 8.858, 20.688], [8.978, 10.382, 24.386], [3.895, 4.863, 20.236], [8.981, 1.253, 22.911], [3.73, 9.088, 24.01], [8.973, 7.657, 18.862], [1.98, 7.942, 24.44], [5.75, 3.718, 20.296], [2.472, 5.76, 16.74], [7.232, 10.338, 22.426], [3.729, 7.615, 22.624], [5.359, 0.97, 20.572], [5.451, 6.299, 20.794], [5.884, 4.709, 15.427], [3.536, 10.007, 20.404], [0.229, 2.373, 22.618], [8.606, 7.37, 15.119], [8.633, 5.512, 15.681], [7.231, 7.615, 22.622], [8.977, 5.131, 24.383], [7.608, 3.912, 15.98], [9.01, 9.072, 20.358], [7.293, 1.367, 18.988], [5.48, 2.689, 24.436], [3.726, 5.088, 22.43], [0.407, 10.046, 20.288], [1.977, 0.946, 20.854], [7.227, 5.089, 22.428], [3.729, 2.366, 22.622], [5.478, 5.13, 24.386], [3.728, 3.837, 24.013], [8.981, 2.69, 24.439], [1.977, 1.254, 22.908], [0.737, 1.498, 14.065], [5.48, 7.94, 24.436], [7.23, 3.837, 24.011], [1.98, 5.132, 24.392], [0.253, 0.923, 18.734], [7.006, 8.87, 18.788], [4.137, 6.909, 15.683], [2.0, 8.852, 20.59], [7.169, 6.402, 18.832], [5.508, 2.186, 18.846], [3.313, 2.771, 15.455], [3.549, 9.968, 17.054], [8.756, 7.982, 13.191], [3.432, 3.946, 14.721], [0.142, 7.983, 15.193], [3.451, 2.995, 16.786], [9.747, 0.122, 16.036], [6.597, 7.672, 15.019], [2.369, 8.222, 16.637], [2.868, 6.964, 16.344], [4.949, 8.257, 14.358], [5.598, 7.628, 19.236], [3.214, 1.562, 14.859], [8.941, 6.342, 20.82], [0.643, 3.371, 19.292], [6.155, 3.532, 17.671], [10.05, 1.89, 15.533], [3.569, 3.105, 19.255], [4.536, 5.906, 18.538], [0.358, 9.107, 16.609]]}, "run_times": ["melt and quench of 2 cells with the learned potential PET-MAD, 64 runs (170 atoms): 2,229 to 7,857 s each on 4 vCPUs (AMD EPYC, Intel Xeon).", "r²SCAN relaxation, 128 runs (170 atoms): 117 to 1,176 s each on 16 vCPUs (AMD EPYC, Intel Xeon).", "HSE06 single point, 4 runs (170 atoms): 427 to 1,407 s each on 16 vCPUs (AMD EPYC, Intel Xeon)."]}